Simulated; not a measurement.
{"formula": "CaCe2PN5", "space_group": "I4/mcm", "property": "band gap", "method": {"name": "HSE06, without phonons or spin–orbit coupling, but for the values that name the coupling", "program": "dft", "known_error": "In our three tests on gaps that end in an empty f level, HSE06 without spin–orbit coupling lay 0 to 1.1 eV above the measured optical gap."}, "notes": ["Coordinates of k are in the reciprocal axes of the conventional cell."], "structure": {"cell": {"a": 6.657, "c": 10.567}, "sites": [["Ca", "4a", 0, 0, 0.25], ["Ce", "8h", 0.1864, 0.6864, 0], ["P", "4b", 0, 0.5, 0.25], ["N", "4c", 0, 0, 0], ["N", "16l", 0.1342, 0.6342, 0.3501]], "relaxed_in": "r²SCAN", "starting_structure": "a calculated one from the Alexandria database"}, "values": {"band_gap_eV": 1.49, "gap_type": "indirect", "valence_top_at": "zone-boundary point k = (0, 0, 1)", "conduction_bottom_at": "Γ", "least_direct_gap_eV": 1.63, "least_direct_gap_at": "zone-boundary point k = (0, 0, 1)", "band_gap_with_spin_orbit_eV": 1.45}, "ground_state": {"method": "r²SCAN", "program": "dft", "energy_above_hull_meV_per_atom": 25, "band_gap_eV": 0.62, "magnetic_order": "none"}, "notes_on_the_results": {"notes": ["The gap with spin–orbit coupling is HSE06's, less the 0.04 eV that the coupling takes from the gap in r²SCAN on this structure."]}, "run_times": {"this_property": ["HSE06 single point with band energies (18 atoms, 75 k-points, bands at 4 k-points): 2.8 min on 16 vCPUs (Intel Xeon).", "r²SCAN+SOC single point with band energies (18 atoms, 75 k-points, with a search for the band edges over many further k-points): 21 s on 16 vCPUs (AMD EPYC).", "Together these used 51 vCPU-minutes.", "Of these, the runs added for a study of the band edges with spin–orbit coupling (methods run: r²SCAN+SOC) used 5.6 vCPU-minutes.", "A calculation may also rest on runs that weren't added for it."]}}